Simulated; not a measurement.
{"formula": "C7H9ClN4O2", "space_group": "P-1", "property": "electric field gradients and quadrupole couplings", "method": {"name": "r²SCAN+rVV10", "program": "dft", "known_error": "In our tests on 74 crystals, 83 quadrupole couplings of various elements lay typically 10% from the measured ones, and within 25% four times in five, though small ones can be far off."}, "notes": ["The gradients are for atoms at rest. Vzz is the tensor's principal value of largest size. A coupling is the size of eQVzz/h, for the isotope's tabulated quadrupole moment Q (Stone, IAEA, INDC(NDS)-0833, 2021). A site's number counts its element's sites in the structure's order.", "Our tests had no ²H, and no ¹⁴N in a molecule. Where water or a CH₃, NH₃ or NH₄ group turns, a measured coupling is an average, and can be far smaller.", "The remaining notes are on the crystal's structure and ground state.", "In a crystal of molecules, the gap in r²SCAN+rVV10 was typically 35 to 45% narrower than by G₀W₀ in our tests."], "values": {"sites": {"C1": {"Vzz_1e21_V_per_m2": 3.58, "asymmetry": 0.1}, "C2": {"Vzz_1e21_V_per_m2": 4.14, "asymmetry": 0.46}, "C3": {"Vzz_1e21_V_per_m2": 2.65, "asymmetry": 0.14}, "C4": {"Vzz_1e21_V_per_m2": 3.59, "asymmetry": 0.34}, "C5": {"Vzz_1e21_V_per_m2": 1.94, "asymmetry": 0.35}, "C6": {"Vzz_1e21_V_per_m2": -2.87, "asymmetry": 0.27}, "C7": {"Vzz_1e21_V_per_m2": 0.87, "asymmetry": 0.08}, "H1": {"Vzz_1e21_V_per_m2": 2.76, "asymmetry": 0.1, "isotope": "2H", "quadrupole_coupling_size_MHz": 0.191, "highest_NQR_line_MHz": 0.148}, "H2": {"Vzz_1e21_V_per_m2": 2.71, "asymmetry": 0.09, "isotope": "2H", "quadrupole_coupling_size_MHz": 0.187, "highest_NQR_line_MHz": 0.145}, "H3": {"Vzz_1e21_V_per_m2": 2.73, "asymmetry": 0.07, "isotope": "2H", "quadrupole_coupling_size_MHz": 0.189, "highest_NQR_line_MHz": 0.145}, "H4": {"Vzz_1e21_V_per_m2": 2.63, "asymmetry": 0.05, "isotope": "2H", "quadrupole_coupling_size_MHz": 0.181, "highest_NQR_line_MHz": 0.139}, "H5": {"Vzz_1e21_V_per_m2": 2.8, "asymmetry": 0.04, "isotope": "2H", "quadrupole_coupling_size_MHz": 0.194, "highest_NQR_line_MHz": 0.147}, "H6": {"Vzz_1e21_V_per_m2": 2.68, "asymmetry": 0.07, "isotope": "2H", "quadrupole_coupling_size_MHz": 0.185, "highest_NQR_line_MHz": 0.142}, "H7": {"Vzz_1e21_V_per_m2": 2.7, "asymmetry": 0.05, "isotope": "2H", "quadrupole_coupling_size_MHz": 0.186, "highest_NQR_line_MHz": 0.142}, "H8": {"Vzz_1e21_V_per_m2": 2.81, "asymmetry": 0.03, "isotope": "2H", "quadrupole_coupling_size_MHz": 0.194, "highest_NQR_line_MHz": 0.147}, "H9": {"Vzz_1e21_V_per_m2": 2.83, "asymmetry": 0.03, "isotope": "2H", "quadrupole_coupling_size_MHz": 0.196, "highest_NQR_line_MHz": 0.148}, "O1": {"Vzz_1e21_V_per_m2": -21.6, "asymmetry": 0.79, "isotope": "17O", "quadrupole_coupling_size_MHz": 13.4, "highest_NQR_line_MHz": 3.66}, "O2": {"Vzz_1e21_V_per_m2": -22.1, "asymmetry": 0.73, "isotope": "17O", "quadrupole_coupling_size_MHz": 13.7, "highest_NQR_line_MHz": 3.78}, "N1": {"Vzz_1e21_V_per_m2": -1.61, "asymmetry": 0.68, "isotope": "14N", "quadrupole_coupling_size_MHz": 0.796, "highest_NQR_line_MHz": 0.733}, "N2": {"Vzz_1e21_V_per_m2": -7.3, "asymmetry": 0.09, "isotope": "14N", "quadrupole_coupling_size_MHz": 3.61, "highest_NQR_line_MHz": 2.78}, "N3": {"Vzz_1e21_V_per_m2": -8.38, "asymmetry": 0.22, "isotope": "14N", "quadrupole_coupling_size_MHz": 4.14, "highest_NQR_line_MHz": 3.34}, "N4": {"Vzz_1e21_V_per_m2": -8.48, "asymmetry": 0.08, "isotope": "14N", "quadrupole_coupling_size_MHz": 4.19, "highest_NQR_line_MHz": 3.23}, "Cl": {"Vzz_1e21_V_per_m2": 35.9, "asymmetry": 0.33, "Vzz_axis": "towards a neighbouring C", "isotope": "35Cl", "quadrupole_coupling_size_MHz": 71.0, "highest_NQR_line_MHz": 36.1}}}, "structure": {"cell": {"a": 5.806, "b": 7.671, "c": 10.325, "alpha": 97.06, "beta": 107.61, "gamma": 97.24}, "sites": [["C", "2i", 0.0331, 0.2315, 0.1894], ["C", "2i", 0.2103, 0.6459, 0.4571], ["C", "2i", 0.3168, 0.7356, 0.373], ["C", "2i", 0.4033, 0.3734, 0.143], ["C", "2i", 0.4272, 0.2934, 0.3685], ["C", "2i", 0.4329, 0.1903, 0.5675], ["C", "2i", 0.4245, 0.2169, 0.044], ["H", "2i", 0.0445, 0.7302, 0.9105], ["H", "2i", 0.06, 0.7191, 0.7401], ["H", "2i", 0.0088, 0.0864, 0.1771], ["H", "2i", 0.0172, 0.586, 0.4154], ["H", "2i", 0.2434, 0.1398, 0.9858], ["H", "2i", 0.2831, 0.4563, 0.086], ["H", "2i", 0.4184, 0.5452, 0.8006], ["H", "2i", 0.4644, 0.8712, 0.8999], ["H", "2i", 0.4923, 0.7359, 0.0296], ["O", "2i", 0.0209, 0.375, 0.8141], ["O", "2i", 0.2288, 0.8528, 0.1727], ["N", "2i", 0.1672, 0.7387, 0.2358], ["N", "2i", 0.2928, 0.309, 0.242], ["N", "2i", 0.3083, 0.2051, 0.4424], ["N", "2i", 0.3309, 0.6315, 0.5839], ["Cl", "2i", 0.2667, 0.0804, 0.6553]], "relaxed_in": "r²SCAN+rVV10", "starting_structure": "a measured one from the Crystallography Open Database"}, "ground_state": {"method": "r²SCAN+rVV10", "program": "dft", "energy_above_hull_meV_per_atom": 391, "magnetic_order": "none"}, "notes_on_the_results": {"notes": ["By Löwdin's projections, Cl's p orbital along the axis of Vzz holds 1.25 electrons, and the two across it 1.91 each on average. These counts move charge from anions to cations, so they compare only between sites with like neighbours, and to about 0.03 electron. In our tests such counts followed large changes of a gradient, but not always those of about 10%.", "The remaining notes are on the crystal's structure and ground state.", "Its volume ends 6% smaller than in the measured structure from which it began. The calculation leaves out thermal and zero-point expansion."]}, "run_times": {"this_property": ["r²SCAN+rVV10 single point with electric field gradients (46 atoms, 96 k-points): 19 s on 16 vCPUs (AMD EPYC).", "r²SCAN+rVV10 single point (46 atoms, 96 k-points): 26 s on 16 vCPUs (AMD EPYC).", "Together these used 12 vCPU-minutes."]}}